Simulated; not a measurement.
{"formula": "Sc2OsTl", "space_group": "P4/mmm", "property": "plasma frequency and Fermi velocity", "method": {"name": "r²SCAN", "program": "The DFT code and BoltzTraP2 26.3.1", "known_error": "In our tests on 28 metals, its plasma frequencies missed the measured ones by 13% in the median and were mostly too high, most of all in the magnets Fe and FeSn, at 1.7 and 2.6 times the measured."}, "notes": ["BoltzTraP2 interpolated the bands from 243 irreducible k-points. The sums over the Fermi surface are at 300 K, without spin–orbit coupling. The plasma frequency is Drude's, unscreened. All electrons are taken to have one mean free path λ, which isn't calculated. Correlations that make electrons heavier are left out."], "values": {"plasma_frequency_eV": 4.63, "rms_fermi_velocity_1e5_m_per_s": 7.2, "resistivity_times_mean_free_path_1e-16_ohm_m2": 17.0, "lowest_plasma_frequency_eV": 3.99, "highest_plasma_frequency_eV": 5.7, "resistivity_times_mean_free_path_along_best_axis_1e-16_ohm_m2": 11.1, "resistivity_times_mean_free_path_along_worst_axis_1e-16_ohm_m2": 23.1}, "structure": {"cell": {"a": 3.289, "c": 7.295}, "sites": [["Sc", "2g", 0, 0, 0.2086], ["Os", "1c", 0.5, 0.5, 0], ["Tl", "1d", 0.5, 0.5, 0.5]], "relaxed_in": "r²SCAN", "starting_structure": "a calculated one, made by putting other elements into a structure from the Materials Project or the Crystallography Open Database and relaxing it with the learned potential PET-OMat"}, "ground_state": {"method": "r²SCAN", "program": "dft", "energy_above_hull_meV_per_atom": 0, "magnetic_order": "none"}, "notes_on_the_results": {"notes": ["The plasma frequency is 3.99 eV in the ab plane and 5.70 along c, with a root mean square of 4.63. On their own k-mesh, these sums have 0.31 states per eV and atom at the Fermi level.", "The resistivity times λ is 23.1 × 10⁻¹⁶ Ω m² in the ab plane and 11.1 along c, with a harmonic mean of 17.0."]}, "run_times": {"this_property": ["r²SCAN single point with band energies, 3 runs (4 atoms, 576 k-points): from 13 s (bands at 105 k-points) to 20 s (bands at 320 k-points) on 4 vCPUs (Intel Xeon), summing to 47 s.", "BoltzTraP2, band interpolation and Boltzmann transport, 2 runs (4 atoms, 3 bands): 9 s (105 irreducible k-points) and 11 s (243 irreducible k-points) on 4 vCPUs (AMD EPYC).", "Together these used 4.5 vCPU-minutes."]}}